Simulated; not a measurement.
{"formula": "MgPtAl3", "space_group": "Pnma", "property": "orbital make-up of the electronic states", "method": {"name": "r²SCAN, with Löwdin's projections of the states", "program": "our DFT code", "known_error": "In our tests on 61 crystals, our DFT code and VASP agreed within 0.05 eV on a centre and 1 point on a share nine times in ten, but another choice of orbitals often changes a share by 10 to 60% of itself, and typically moves a centre by 0.1 eV, or by 0.3 for an early metal's d and 0.7 for a metal's p."}, "notes": ["Our DFT code projects the states on free atoms' orbitals, made orthogonal by Löwdin's method, and our own script averages over energy, so counts and shares are approximate.", "A shell's centre is the mean energy of the middle 80% of its filled states, over all its element's atoms, and its marks are the means around their 10% and 90% points. Its count includes its share of the bonds, so a formally empty shell has one too.", "Energies are from the Fermi level, and states are counted down to −12 eV, or −17 for Al 3p. A shell may have gaps between its marks, so its centre is a mean and needn't be a level. Weight in a distant band can pull a mark far out, and the centre too.", "Densities of states are of both spins, and are converged to about 5%, except beside narrow peaks and in dips. Those at the Fermi level are averaged over about 0.1 eV, so beside a steep edge they take in its tail.", "The rest of the states lies in shells that aren't named, such as most elements' outer s, or in no orbital, as between the atoms. Most metals' empty p shells aren't projected on, so their neighbours' counts and shares take in part of that weight.", "These states are calculated without spin–orbit coupling, which would split Pt 5d."], "structure": {"cell": {"a": 8.243, "b": 3.948, "c": 10.895}, "sites": [["Mg", "4c", 0.1606, 0.25, 0.0181], ["Pt", "4c", 0.15, 0.25, 0.6311], ["Al", "4c", 0.0446, 0.25, 0.4137], ["Al", "4c", 0.3229, 0.25, 0.2844], ["Al", "4c", 0.4303, 0.25, 0.7132]], "relaxed_in": "r²SCAN", "starting_structure": "a calculated one from the Alexandria database"}, "values": {"filled_shells": {"Pt 5d": {"electrons_per_atom": 9.1, "centre_eV": -4.77, "lower_mark_eV": -6.2, "upper_mark_eV": -2.7}, "Al 3p": {"electrons_per_atom": 2.4, "centre_eV": -3.82, "lower_mark_eV": -8.0, "upper_mark_eV": -0.7}}, "states_at_the_fermi_level_per_eV_per_atom": 0.25, "mean_states_per_eV_per_atom_in_ranges_from_the_fermi_level": {"−1.5 to 0 eV": 0.35, "−0.3 to 0 eV": 0.23, "0 to 0.3 eV": 0.3, "0 to 1.5 eV": 0.3}, "shares_at_the_fermi_level_percent": {"Al 3p": 59, "Pt 5d": 11, "the rest": 31}, "states_at_the_fermi_level_per_eV_per_atom_of_its_element": {"Pt 5d": 0.14, "Al 3p": 0.24}}, "ground_state": {"method": "r²SCAN", "program": "our DFT code", "energy_above_hull_meV_per_atom": 73, "magnetic_order": "none"}, "notes_on_the_results": {"notes": ["Within 1.5 eV of the Fermi level the density of states, per eV and atom and averaged over about 0.1 eV, is highest (0.44) at −0.70 eV. Within 1.5 eV of the Fermi level it is lowest (0.22) at −0.20 eV."]}, "run_times": {"this_property": ["Our DFT code, r²SCAN single point with density of states (20 atoms, 180 k-points, 816-point k-mesh for the density of states): 53 s on 16 vCPUs (Intel Xeon)."]}}